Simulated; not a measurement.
{"series": "Sb in place of an atom near conductors' faces", "what_changes": "the face and the site", "about": "These values are gathered from the members' own records, and the series may have further members that aren't given here. A pair of members is compared in the methods that have both. The methods disagree on it if two put it in opposite orders, each by more than any stated margin, and it's otherwise too close to tell if one is within that margin. Signs are counted likewise. A percentage is null where the mean size is within the margin. Agreement between methods doesn't show that they're right.", "quantities": [{"quantity": "the formation energy at the inner site, in eV", "methods_and_checks": ["Plane-wave PAW DFT in VASP 6.6.1, with its usual datasets at 450 eV. rev-vdW-DF2 made the structures, from the proposals of the learned potential PET-MAD. RPBE, BEEF-vdW and r²SCAN+rVV10 are single points on those, with all lengths scaled to each one's own lattice. The face is an ideal one, in a small cell with no other defect, and energies are electronic unless they say otherwise. The outer site is that element's outermost, and the inner one the deepest that was calculated on the same sublattice, each with its depth under the face's outermost atoms. B, C, N, O, P, S, the halogens, Ga, As, In and Sb are counted from their hydrides less H2, H from H2, Mn from its free atom, and the rest from their solids. Our check against measurements, mostly quoted ones, had only lone atoms in pure metals, with no halogen and only two on a lattice site. It added the interstitials' zero-point energies. For the deepest H's energy against the enthalpy of solution in the bulk, in 14 cases (H), rev-vdW-DF2 was off by a mean 0.11 eV (24% of their mean size), and by 21% in the changes between them, which met our mark. The first figure is 42% in RPBE, 52% in BEEF-vdW and 23% in r²SCAN+rVV10. For the face's state against the deepest, beside the enthalpy of segregation, in 15 cases (C, S, Si and H), rev-vdW-DF2 was off by a mean 0.29 eV (23% of their mean size), and by 56% in the changes between them, which missed our mark. The first figure is 25% in RPBE, 25% in BEEF-vdW and 30% in r²SCAN+rVV10. Those on a lattice site were off by 0.70 eV (50%) and 0.75 eV (79%), against measurements that we had marked beforehand as weak."], "members": [{"member": "Al at 0.0 and 4.1 Å in CoAl(110)"}, {"member": "Al at 0.0 and 4.2 Å in NiAl(110)"}, {"member": "Al at 0.0 and 4.2 Å in RuAl(110)"}, {"member": "Al at 0.0 and 4.3 Å in RhAl(110)", "RPBE": 1.75, "BEEF-vdW": 1.42, "r²SCAN+rVV10": 1.56}, {"member": "Al at 0.0 and 4.4 Å in IrAl(110)", "rev-vdW-DF2": 2.32, "RPBE": 2.71, "BEEF-vdW": 2.4, "r²SCAN+rVV10": 2.65}, {"member": "Al at 0.0 and 4.7 Å in Al(111)", "RPBE": 0.08, "r²SCAN+rVV10": -0.1}, {"member": "Al at 0.0 and 4.7 Å in θ-CuAl₂(001)", "RPBE": -0.07}, {"member": "Al at 0.0 and 4.9 Å in Al₃Sc(111)", "rev-vdW-DF2": -1.01, "RPBE": -0.49, "r²SCAN+rVV10": -0.9}, {"member": "Al at 0.0 and 5.3 Å in Al₃Ta(110)", "rev-vdW-DF2": -0.04, "RPBE": 0.5}, {"member": "Al at 0.0 and 5.4 Å in Al₃Ti(110)", "RPBE": -0.62, "r²SCAN+rVV10": -1.06}, {"member": "Al at 0.0 and 5.5 Å in γ-TiAl(110)", "RPBE": -0.62}, {"member": "Al at 0.0 and 5.7 Å in NiAl(100)", "note": "The clean slab may be a magnet, as its test with spin gave no usable energy. The state at 0.0 Å may be a magnet, as its test with spin gave no usable energy. The state at 0.0 Å isn't the lowest that was found. A structure with the guest over 2.4 Å from the site lies 0.18 eV lower, in rev-vdW-DF2 on the structures' mesh, and such structures weren't sought for themselves."}, {"member": "Al at 0.0 and 5.8 Å in RuAl(100)", "RPBE": 0.08, "r²SCAN+rVV10": -0.4}, {"member": "Co at 0.0 and 3.8 Å in CoSi₂(110)", "note": "At 0.0 Å the guest lies 0.9 Å off the site, beside or over the vacancy, rather than in it.", "rev-vdW-DF2": 2.41, "RPBE": 2.73, "BEEF-vdW": 2.49, "r²SCAN+rVV10": 2.52}, {"member": "Co at 0.0 and 4.0 Å in Co(0001)"}, {"member": "Co at 0.1 and 4.3 Å in CoSi(100)", "note": "At 0.1 Å the guest lies 1.1 Å off the site, beside or over the vacancy, rather than in it. The clean slab may be a magnet, as its test with spin gave no usable energy. The state at 0.1 Å isn't the lowest that was found. A structure with the guest over 2.4 Å from the site lies 0.41 eV lower, in rev-vdW-DF2 on the structures' mesh, and such structures weren't sought for themselves. The state at 3.0 Å may be a magnet, as its test with spin gave no usable energy. The state at 3.0 Å isn't the lowest that was found. A structure with one of the film's atoms moved by over 1.5 Å lies 2.82 eV lower, in rev-vdW-DF2 on the structures' mesh, and such structures weren't sought for themselves. The state at 4.3 Å isn't the lowest that was found. A structure with one of the film's atoms moved by over 1.5 Å lies 2.07 eV lower, in rev-vdW-DF2 on the structures' mesh, and such structures weren't sought for themselves.", "rev-vdW-DF2": 4.02, "RPBE": 4.48, "BEEF-vdW": 4.27, "r²SCAN+rVV10": 4.54}, {"member": "Co at 0.2 and 4.1 Å in CoAl(110)", "note": "At 0.2 Å the guest lies 1.7 Å off the site, beside or over the vacancy, rather than in it. The state at 2.1 Å isn't the lowest that was found. A structure with one of the film's atoms moved by over 1.5 Å lies 2.64 eV lower, in rev-vdW-DF2 on the structures' mesh, and such structures weren't sought for themselves.", "rev-vdW-DF2": 3.09, "RPBE": 3.34, "BEEF-vdW": 3.17, "r²SCAN+rVV10": 3.49}, {"member": "Co at 0.7 and 3.8 Å in CoSi₂(111)", "note": "At 0.7 Å the guest lies 2.3 Å off the site, beside or over the vacancy, rather than in it. The state at 3.8 Å isn't the lowest that was found. A structure with one of the film's atoms moved by over 1.5 Å lies 0.30 eV lower, in rev-vdW-DF2 on the structures' mesh, and such structures weren't sought for themselves.", "rev-vdW-DF2": 2.25, "RPBE": 2.57, "BEEF-vdW": 2.39, "r²SCAN+rVV10": 2.37}, {"member": "Cu at 0.0 and 3.7 Å in Cu(110)"}, {"member": "Cu at 0.0 and 4.1 Å in Cu(111)"}, {"member": "Cu at 0.0 and 5.4 Å in Cu(100)", "note": "The state at 1.8 Å isn't the lowest that was found. A structure with one of the film's atoms moved by over 1.5 Å lies 0.27 eV lower, in rev-vdW-DF2 on the structures' mesh, and such structures weren't sought for themselves."}, {"member": "Cu at 1.0 and 3.5 Å in θ-CuAl₂(001)"}, {"member": "Ir at 0.0 and 3.8 Å in Ir(100)", "note": "The state at 1.8 Å isn't the lowest that was found. A structure with the guest over 2.4 Å from the site lies 2.20 eV lower, in rev-vdW-DF2 on the structures' mesh, and such structures weren't sought for themselves.", "RPBE": 0.3}, {"member": "Ir at 0.0 and 4.4 Å in Ir(111)", "note": "At 0.0 Å the guest lies 0.9 Å off the site, beside or over the vacancy, rather than in it."}, {"member": "Ir at 0.0 and 4.6 Å in Ir(211)", "note": "The state at 0.7 Å isn't the lowest that was found. A structure with the guest over 2.4 Å from the site lies 0.18 eV lower, in rev-vdW-DF2 on the structures' mesh, and such structures weren't sought for themselves.", "rev-vdW-DF2": -0.03, "BEEF-vdW": -0.07, "r²SCAN+rVV10": -0.06}, {"member": "Ir at 0.3 and 4.4 Å in IrAl(110)", "note": "At 0.3 Å the guest lies 2.1 Å off the site, beside or over the vacancy, rather than in it.", "rev-vdW-DF2": 3.23, "RPBE": 3.63, "BEEF-vdW": 3.4, "r²SCAN+rVV10": 3.81}, {"member": "Ir at 0.6 and 3.5 Å in IrSi(011)", "note": "At 0.6 Å the guest lies 1.7 Å off the site, beside or over the vacancy, rather than in it. The state at 0.6 Å isn't the lowest that was found. A structure with the guest over 2.4 Å from the site lies 0.27 eV lower, in rev-vdW-DF2 on the structures' mesh, and such structures weren't sought for themselves. The state at 0.8 Å isn't the lowest that was found. A structure with the guest over 2.4 Å from the site lies 0.20 eV lower, in rev-vdW-DF2 on the structures' mesh, and such structures weren't sought for themselves. The state at 3.5 Å has a whole plane of the film shifted sideways by 0.4 Å, so its energy may depend on the slab's size. The state at 3.5 Å isn't the lowest that was found. A structure with one of the film's atoms moved by over 1.5 Å lies 0.63 eV lower, in rev-vdW-DF2 on the structures' mesh, and such structures weren't sought for themselves.", "rev-vdW-DF2": 1.21, "RPBE": 1.74, "BEEF-vdW": 1.54, "r²SCAN+rVV10": 1.45}, {"member": "Mo at 0.0 and 4.0 Å in Mo(321)", "RPBE": -0.08, "BEEF-vdW": -0.5}, {"member": "Mo at 0.0 and 4.4 Å in Mo(110)"}, {"member": "Mo at 0.0 and 4.6 Å in Mo(100)", "RPBE": 0.2}, {"member": "Mo at 0.0 and 5.2 Å in Mo(111)", "rev-vdW-DF2": -0.3}, {"member": "Mo at 0.6 and 4.1 Å in Mo₃Si(110)", "note": "At 0.6 Å the guest lies 2.4 Å off the site, beside or over the vacancy, rather than in it. The state at 2.4 Å isn't the lowest that was found. A structure with one of the film's atoms moved by over 1.5 Å lies 1.20 eV lower, in rev-vdW-DF2 on the structures' mesh, and such structures weren't sought for themselves.", "rev-vdW-DF2": 1.57, "RPBE": 2.01, "BEEF-vdW": 1.66, "r²SCAN+rVV10": 1.81}, {"member": "Mo at 1.1 and 5.0 Å in tetragonal MoSi₂(112)", "note": "The state at 3.1 Å isn't the lowest that was found. A structure with one of the film's atoms moved by over 1.5 Å lies 0.91 eV lower, in rev-vdW-DF2 on the structures' mesh, and such structures weren't sought for themselves.", "rev-vdW-DF2": 3.99, "RPBE": 4.53, "BEEF-vdW": 4.33, "r²SCAN+rVV10": 4.82}, {"member": "Mo at 1.2 and 4.6 Å in hexagonal MoSi₂(10-11)", "note": "At 1.2 Å the guest lies 2.0 Å off the site, beside or over the vacancy, rather than in it. The state at 1.2 Å isn't the lowest that was found. A structure with the guest over 2.4 Å from the site lies 0.14 eV lower, in rev-vdW-DF2 on the structures' mesh, and such structures weren't sought for themselves.", "rev-vdW-DF2": 4.26, "RPBE": 4.79, "BEEF-vdW": 4.63, "r²SCAN+rVV10": 4.97}, {"member": "N at 0.0 and 4.3 Å in TiN(100)", "note": "At 0.0 Å the guest lies 1.7 Å off the site, beside or over the vacancy, rather than in it. The state at 4.3 Å may be a magnet, as its test with spin gave no usable energy.", "rev-vdW-DF2": 9.07, "RPBE": 8.59, "BEEF-vdW": 8.8, "r²SCAN+rVV10": 9.56}, {"member": "N at 0.0 and 4.8 Å in ε-TaN(10-11)", "note": "At 0.0 Å the guest lies 1.3 Å off the site, beside or over the vacancy, rather than in it. The state at 0.0 Å isn't the lowest that was found. A structure with the guest over 2.4 Å from the site lies 0.61 eV lower, in rev-vdW-DF2 on the structures' mesh, and such structures weren't sought for themselves.", "rev-vdW-DF2": 8.47, "RPBE": 8.1, "BEEF-vdW": 8.26, "r²SCAN+rVV10": 8.91}, {"member": "Nb at 0.0 and 4.6 Å in Nb(110)", "rev-vdW-DF2": -2.3, "RPBE": -1.76, "BEEF-vdW": -2.13, "r²SCAN+rVV10": -2.53}, {"member": "Nb at 0.7 and 4.1 Å in NbSi₂(10-12)", "note": "At 0.7 Å the guest lies 2.4 Å off the site, beside or over the vacancy, rather than in it. The state at 4.1 Å isn't the lowest that was found. A structure with one of the film's atoms moved by over 1.5 Å lies 0.21 eV lower, in rev-vdW-DF2 on the structures' mesh, and such structures weren't sought for themselves.", "rev-vdW-DF2": 3.46, "RPBE": 3.98, "BEEF-vdW": 3.79, "r²SCAN+rVV10": 4.09}, {"member": "Ni at 0.0 and 4.0 Å in Ni(111)", "rev-vdW-DF2": -1.43, "RPBE": -0.98, "BEEF-vdW": -1.37, "r²SCAN+rVV10": -1.21}, {"member": "Ni at 0.0 and 4.4 Å in δ-Ni₂Si(100)", "note": "The clean slab may be a magnet, as its test with spin gave no usable energy. The state at 3.8 Å has one of the film's atoms 1.4 Å off its site, so its energy includes that rearrangement. The state at 3.8 Å isn't the lowest that was found. A structure with one of the film's atoms moved by over 1.5 Å lies 0.44 eV lower, in rev-vdW-DF2 on the structures' mesh, and such structures weren't sought for themselves. The state at 4.4 Å may be a magnet, as its test with spin gave no usable energy.", "rev-vdW-DF2": 2.25, "RPBE": 2.59, "BEEF-vdW": 2.34, "r²SCAN+rVV10": 2.7}, {"member": "Ni at 0.0 and 5.2 Å in Ni(100)", "rev-vdW-DF2": -1.53, "BEEF-vdW": -1.47, "r²SCAN+rVV10": -1.26}, {"member": "Ni at 0.1 and 5.0 Å in NiSi(010)", "note": "At 0.1 Å the guest lies 1.4 Å off the site, beside or over the vacancy, rather than in it. The state at 3.3 Å isn't the lowest that was found. A structure with one of the film's atoms moved by over 1.5 Å lies 1.38 eV lower, in rev-vdW-DF2 on the structures' mesh, and such structures weren't sought for themselves.", "rev-vdW-DF2": 3.08, "RPBE": 3.38, "BEEF-vdW": 3.07, "r²SCAN+rVV10": 3.45}, {"member": "Ni at 0.2 and 4.2 Å in NiAl(110)", "note": "At 0.2 Å the guest lies 1.6 Å off the site, beside or over the vacancy, rather than in it. The state at 2.1 Å isn't the lowest that was found. A structure with one of the film's atoms moved by over 1.5 Å lies 1.73 eV lower, in rev-vdW-DF2 on the structures' mesh, and such structures weren't sought for themselves.", "rev-vdW-DF2": 2.67, "RPBE": 2.95, "BEEF-vdW": 2.74, "r²SCAN+rVV10": 3.03}, {"member": "Ni at 0.3 and 4.0 Å in NiSi(111)", "note": "At 0.3 Å the guest lies 2.0 Å off the site, beside or over the vacancy, rather than in it. The state at 0.5 Å has one of the film's atoms 1.4 Å off its site, so its energy includes that rearrangement. The state at 0.5 Å isn't the lowest that was found. A structure with the guest over 2.4 Å from the site lies 0.04 eV lower, in rev-vdW-DF2 on the structures' mesh, and such structures weren't sought for themselves. The state at 1.7 Å has one of the film's atoms 1.3 Å off its site, so its energy includes that rearrangement. The state at 1.7 Å isn't the lowest that was found. A structure with the guest over 2.4 Å from the site lies 2.15 eV lower, in rev-vdW-DF2 on the structures' mesh, and such structures weren't sought for themselves. The state at 4.0 Å isn't the lowest that was found. A structure with one of the film's atoms moved by over 1.5 Å lies 2.12 eV lower, in rev-vdW-DF2 on the structures' mesh, and such structures weren't sought for themselves.", "rev-vdW-DF2": 2.84, "RPBE": 3.13, "BEEF-vdW": 2.84, "r²SCAN+rVV10": 3.21}, {"member": "Ni at 0.7 and 3.8 Å in NiSi₂(111)", "note": "At 0.7 Å the guest lies 2.4 Å off the site, beside or over the vacancy, rather than in it. The state at 3.8 Å isn't the lowest that was found. A structure with one of the film's atoms moved by over 1.5 Å lies 0.94 eV lower, in rev-vdW-DF2 on the structures' mesh, and such structures weren't sought for themselves.", "rev-vdW-DF2": 3.74, "RPBE": 4.03, "BEEF-vdW": 3.81, "r²SCAN+rVV10": 4.8}, {"member": "Ni at 1.4 and 4.3 Å in NiAl(100)", "note": "The clean slab may be a magnet, as its test with spin gave no usable energy.", "rev-vdW-DF2": 2.54, "RPBE": 2.85, "BEEF-vdW": 2.64, "r²SCAN+rVV10": 2.96}, {"member": "Pd at 0.0 and 3.9 Å in Pd(100)", "rev-vdW-DF2": -3.46, "RPBE": -2.94, "BEEF-vdW": -3.37, "r²SCAN+rVV10": -3.52}, {"member": "Pd at 0.0 and 4.5 Å in Pd(111)", "rev-vdW-DF2": -3.42, "RPBE": -2.93, "BEEF-vdW": -3.37, "r²SCAN+rVV10": -3.5}, {"member": "Pt at 0.0 and 4.6 Å in Pt(111)", "rev-vdW-DF2": -2.08, "RPBE": -1.64, "BEEF-vdW": -2.12, "r²SCAN+rVV10": -2.14}, {"member": "Pt at 1.0 and 4.0 Å in PtSi(011)", "note": "At 1.0 Å the guest lies 1.8 Å off the site, beside or over the vacancy, rather than in it. The state at 4.0 Å isn't the lowest that was found. A structure with one of the film's atoms moved by over 1.5 Å lies 0.88 eV lower, in rev-vdW-DF2 on the structures' mesh, and such structures weren't sought for themselves.", "rev-vdW-DF2": 2.67, "RPBE": 3.11, "BEEF-vdW": 2.73, "r²SCAN+rVV10": 3.24}, {"member": "Rh at 0.0 and 3.7 Å in Rh(100)", "rev-vdW-DF2": -1.71, "RPBE": -1.32, "BEEF-vdW": -1.76, "r²SCAN+rVV10": -1.78}, {"member": "Rh at 0.0 and 4.3 Å in Rh(111)", "rev-vdW-DF2": -1.69, "RPBE": -1.29, "BEEF-vdW": -1.78, "r²SCAN+rVV10": -1.77}, {"member": "Rh at 0.0 and 4.5 Å in Rh(211)", "rev-vdW-DF2": -1.59, "BEEF-vdW": -1.68, "r²SCAN+rVV10": -1.66}, {"member": "Rh at 0.0 and 5.2 Å in Rh(110)", "rev-vdW-DF2": -1.76, "RPBE": -1.38, "BEEF-vdW": -1.87, "r²SCAN+rVV10": -1.88}, {"member": "Rh at 0.2 and 4.3 Å in RhAl(110)", "note": "At 0.2 Å the guest lies 1.6 Å off the site, beside or over the vacancy, rather than in it. The state at 2.3 Å isn't the lowest that was found. A structure with one of the film's atoms moved by over 1.5 Å lies 2.09 eV lower, in rev-vdW-DF2 on the structures' mesh, and such structures weren't sought for themselves.", "rev-vdW-DF2": 3.54, "RPBE": 3.89, "BEEF-vdW": 3.64, "r²SCAN+rVV10": 4.04}, {"member": "Rh at 0.5 and 3.3 Å in MnP-type RhSi(011)", "note": "At 0.5 Å the guest lies 1.6 Å off the site, beside or over the vacancy, rather than in it. The state at 0.5 Å isn't the lowest that was found. A structure with the guest over 2.4 Å from the site lies 0.21 eV lower, in rev-vdW-DF2 on the structures' mesh, and such structures weren't sought for themselves. The state at 3.3 Å has a whole plane of the film shifted sideways by 0.4 Å, so its energy may depend on the slab's size. The state at 3.3 Å isn't the lowest that was found. A structure with one of the film's atoms moved by over 1.5 Å lies 0.32 eV lower, in rev-vdW-DF2 on the structures' mesh, and such structures weren't sought for themselves.", "rev-vdW-DF2": 1.93, "RPBE": 2.44, "BEEF-vdW": 2.21, "r²SCAN+rVV10": 2.26}, {"member": "Ru at 0.0 and 3.9 Å in Ru(10-15)", "r²SCAN+rVV10": -0.6}, {"member": "Ru at 0.0 and 4.2 Å in Ru(0001)", "RPBE": -0.04}, {"member": "Ru at 0.0 and 4.2 Å in RuAl(110)"}, {"member": "Ru at 0.0 and 4.4 Å in Ru(10-11)", "rev-vdW-DF2": -0.5}, {"member": "Ru at 0.0 and 4.6 Å in Ru(10-10)", "RPBE": -0.03}, {"member": "Ru at 0.2 and 4.2 Å in CsCl-type RuSi(110)", "note": "At 0.2 Å the guest lies 2.1 Å off the site, beside or over the vacancy, rather than in it. The state at 0.2 Å isn't the lowest that was found. A structure with the guest over 2.4 Å from the site lies 0.37 eV lower, in rev-vdW-DF2 on the structures' mesh, and such structures weren't sought for themselves. The state at 2.2 Å isn't the lowest that was found. A structure with one of the film's atoms moved by over 1.5 Å lies 2.37 eV lower, in rev-vdW-DF2 on the structures' mesh, and such structures weren't sought for themselves.", "rev-vdW-DF2": 3.97, "RPBE": 4.44, "BEEF-vdW": 4.19, "r²SCAN+rVV10": 4.84}, {"member": "Ru at 1.3 and 4.3 Å in RuAl(100)", "note": "The state at 1.3 Å isn't the lowest that was found. A structure with the guest over 2.4 Å from the site lies 2.05 eV lower, in rev-vdW-DF2 on the structures' mesh, and such structures weren't sought for themselves."}, {"member": "Sc at 0.0 and 4.8 Å in ScSi(010)", "note": "At 0.0 Å the guest lies 1.7 Å off the site, beside or over the vacancy, rather than in it. The state at 0.0 Å isn't the lowest that was found. A structure with the guest over 2.4 Å from the site lies 0.98 eV lower, in rev-vdW-DF2 on the structures' mesh, and such structures weren't sought for themselves.", "rev-vdW-DF2": 1.78, "RPBE": 2.16, "BEEF-vdW": 1.97, "r²SCAN+rVV10": 2.21}, {"member": "Sc at 0.2 and 4.9 Å in Al₃Sc(111)", "note": "At 0.2 Å the guest lies 1.5 Å off the site, beside or over the vacancy, rather than in it.", "rev-vdW-DF2": 2.25, "RPBE": 2.55, "BEEF-vdW": 2.47, "r²SCAN+rVV10": 2.76}, {"member": "Si at 0.0 and 3.2 Å in Mo₃Si(110)"}, {"member": "Si at 0.0 and 4.1 Å in NbSi₂(10-12)", "r²SCAN+rVV10": 0.0}, {"member": "Si at 0.0 and 4.2 Å in CsCl-type RuSi(110)", "note": "At 0.0 Å the guest lies 0.9 Å off the site, beside or over the vacancy, rather than in it.", "rev-vdW-DF2": 1.02, "RPBE": 1.53, "r²SCAN+rVV10": 1.38}, {"member": "Si at 0.0 and 4.2 Å in MnP-type RhSi(011)", "BEEF-vdW": 0.06, "r²SCAN+rVV10": 0.04}, {"member": "Si at 0.0 and 4.2 Å in TaSi₂(10-12)", "rev-vdW-DF2": 0.2}, {"member": "Si at 0.0 and 4.4 Å in C54-TiSi₂(111)", "BEEF-vdW": -0.01}, {"member": "Si at 0.0 and 4.4 Å in CoSi(100)", "note": "The clean slab may be a magnet, as its test with spin gave no usable energy.", "RPBE": 1.67, "r²SCAN+rVV10": 1.54}, {"member": "Si at 0.0 and 4.4 Å in tetragonal MoSi₂(112)"}, {"member": "Si at 0.0 and 4.4 Å in tetragonal WSi₂(112)", "note": "The state at 2.5 Å isn't the lowest that was found. A structure with one of the film's atoms moved by over 1.5 Å lies 0.04 eV lower, in rev-vdW-DF2 on the structures' mesh, and such structures weren't sought for themselves."}, {"member": "Si at 0.0 and 4.5 Å in IrSi(011)", "note": "The state at 1.5 Å isn't the lowest that was found. A structure with the guest over 2.4 Å from the site lies 0.28 eV lower, in rev-vdW-DF2 on the structures' mesh, and such structures weren't sought for themselves. The state at 4.5 Å has a whole plane of the film shifted sideways by 0.3 Å, so its energy may depend on the slab's size.", "rev-vdW-DF2": -0.09, "r²SCAN+rVV10": 0.05}, {"member": "Si at 0.0 and 4.5 Å in hexagonal MoSi₂(10-11)"}, {"member": "Si at 0.0 and 4.5 Å in tetragonal MoSi₂(110)", "note": "At 0.0 Å the guest lies 1.3 Å off the site, beside or over the vacancy, rather than in it.", "rev-vdW-DF2": 0.6}, {"member": "Si at 0.0 and 4.6 Å in C54-TiSi₂(131)"}, {"member": "Si at 0.0 and 4.6 Å in NiSi₂(111)", "note": "The state at 1.4 Å isn't the lowest that was found. A structure with the guest over 2.4 Å from the site lies 0.62 eV lower, in rev-vdW-DF2 on the structures' mesh, and such structures weren't sought for themselves."}, {"member": "Si at 0.0 and 4.9 Å in NiSi(111)", "rev-vdW-DF2": -0.02, "BEEF-vdW": 0.07}, {"member": "Si at 0.0 and 5.0 Å in NiSi(010)", "note": "The state at 1.6 Å isn't the lowest that was found. A structure with one of the film's atoms moved by over 1.5 Å lies 0.78 eV lower, in rev-vdW-DF2 on the structures' mesh, and such structures weren't sought for themselves.", "rev-vdW-DF2": 0.07}, {"member": "Si at 0.0 and 5.0 Å in TiSi(210)"}, {"member": "Si at 0.0 and 5.1 Å in PtSi(011)", "note": "The state at 1.9 Å may be a magnet, as its test with spin gave no usable energy. The state at 1.9 Å isn't the lowest that was found. A structure with the guest over 2.4 Å from the site lies 0.69 eV lower, in rev-vdW-DF2 on the structures' mesh, and such structures weren't sought for themselves.", "rev-vdW-DF2": 0.08}, {"member": "Si at 0.0 and 5.1 Å in Ti₅Si₃(0001)", "RPBE": 0.06, "BEEF-vdW": -0.2}, {"member": "Si at 0.0 and 5.6 Å in ZrSi₂(021)", "BEEF-vdW": 0.06, "r²SCAN+rVV10": -0.08}, {"member": "Si at 0.0 and 6.1 Å in CoSi₂(111)", "note": "The state at 1.5 Å isn't the lowest that was found. A structure with the guest over 2.4 Å from the site lies 0.69 eV lower, in rev-vdW-DF2 on the structures' mesh, and such structures weren't sought for themselves."}, {"member": "Si at 0.4 and 5.4 Å in ScSi(010)", "note": "At 0.4 Å the guest lies 1.8 Å off the site, beside or over the vacancy, rather than in it. The state at 0.4 Å may be a magnet, as its test with spin gave no usable energy. The state at 5.4 Å may be a magnet, as its test with spin gave no usable energy."}, {"member": "Si at 0.6 and 3.5 Å in δ-Ni₂Si(100)", "note": "At 0.6 Å the guest lies 1.1 Å off the site, beside or over the vacancy, rather than in it. The clean slab may be a magnet, as its test with spin gave no usable energy."}, {"member": "Ta at 0.0 and 4.6 Å in Ta(110)", "rev-vdW-DF2": -1.65, "RPBE": -1.14, "BEEF-vdW": -1.47, "r²SCAN+rVV10": -1.85}, {"member": "Ta at 0.8 and 4.2 Å in TaSi₂(10-12)", "note": "At 0.8 Å the guest lies 2.0 Å off the site, beside or over the vacancy, rather than in it. The state at 0.8 Å isn't the lowest that was found. A structure with the guest over 2.4 Å from the site lies 0.41 eV lower, in rev-vdW-DF2 on the structures' mesh, and such structures weren't sought for themselves. The state at 4.2 Å isn't the lowest that was found. A structure with one of the film's atoms moved by over 1.5 Å lies 0.33 eV lower, in rev-vdW-DF2 on the structures' mesh, and such structures weren't sought for themselves.", "rev-vdW-DF2": 3.64, "RPBE": 4.15, "BEEF-vdW": 4.0, "r²SCAN+rVV10": 4.32}, {"member": "Ta at 1.3 and 4.0 Å in Al₃Ta(110)", "note": "At 1.3 Å the guest lies 2.0 Å off the site, beside or over the vacancy, rather than in it. At 4.0 Å the guest lies 1.0 Å off the site, beside or over the vacancy, rather than in it.", "rev-vdW-DF2": 1.39, "RPBE": 1.92, "BEEF-vdW": 1.76, "r²SCAN+rVV10": 2.08}, {"member": "Ti at 0.0 and 4.5 Å in Ti(0001)", "note": "The clean slab is 0.02 eV lower with spin in rev-vdW-DF2, with a moment of 5.1 μB. Every method's energy includes that gain, and the structure wasn't relaxed with it. The state at 2.2 Å is 0.02 eV lower with spin in rev-vdW-DF2, with a moment of 6.5 μB. Every method's energy includes that gain, and the structure wasn't relaxed with it. The state at 4.5 Å is 0.02 eV lower with spin in rev-vdW-DF2, with a moment of 5.6 μB. Every method's energy includes that gain, and the structure wasn't relaxed with it.", "rev-vdW-DF2": -2.83, "RPBE": -2.22, "BEEF-vdW": -2.55, "r²SCAN+rVV10": -2.92}, {"member": "Ti at 0.0 and 4.6 Å in C54-TiSi₂(131)", "note": "The state at 0.0 Å isn't the lowest that was found. A structure with the guest over 2.4 Å from the site lies 0.69 eV lower, in rev-vdW-DF2 on the structures' mesh, and such structures weren't sought for themselves. The state at 2.8 Å has one of the film's atoms 1.2 Å off its site, so its energy includes that rearrangement.", "rev-vdW-DF2": 3.07, "RPBE": 3.47, "BEEF-vdW": 3.37, "r²SCAN+rVV10": 3.57}, {"member": "Ti at 0.2 and 4.2 Å in TiN(100)", "note": "At 0.2 Å the guest lies 1.0 Å off the site, beside or over the vacancy, rather than in it. The state at 2.2 Å may be a magnet, as its test with spin gave no usable energy.", "rev-vdW-DF2": 6.74, "RPBE": 6.8, "BEEF-vdW": 6.53, "r²SCAN+rVV10": 7.17}, {"member": "Ti at 0.2 and 5.1 Å in Ti₅Si₃(0001)", "note": "The state at 0.2 Å wasn't fully relaxed, and has a force of 0.05 eV/Å. The state at 1.1 Å wasn't fully relaxed, and has a force of 0.08 eV/Å. The state at 1.1 Å isn't the lowest that was found. A structure with one of the film's atoms moved by over 1.5 Å lies 1.64 eV lower, in rev-vdW-DF2 on the structures' mesh, and such structures weren't sought for themselves.", "rev-vdW-DF2": 1.06, "RPBE": 1.63, "BEEF-vdW": 1.29, "r²SCAN+rVV10": 1.41}, {"member": "Ti at 0.4 and 5.1 Å in TiSi(210)", "note": "At 0.4 Å the guest lies 2.1 Å off the site, beside or over the vacancy, rather than in it.", "rev-vdW-DF2": 3.47, "RPBE": 3.83, "BEEF-vdW": 3.67, "r²SCAN+rVV10": 4.03}, {"member": "Ti at 1.0 and 4.5 Å in C49-TiSi₂(021)", "note": "At 1.0 Å the guest lies 2.1 Å off the site, beside or over the vacancy, rather than in it. The state at 1.0 Å isn't the lowest that was found. A structure with the guest over 2.4 Å from the site lies 0.29 eV lower, in rev-vdW-DF2 on the structures' mesh, and such structures weren't sought for themselves. The state at 4.5 Å isn't the lowest that was found.", "rev-vdW-DF2": 4.07, "RPBE": 4.43, "BEEF-vdW": 4.38, "r²SCAN+rVV10": 4.68}, {"member": "Ti at 1.0 and 4.7 Å in C54-TiSi₂(111)", "note": "At 1.0 Å the guest lies 2.1 Å off the site, beside or over the vacancy, rather than in it.", "rev-vdW-DF2": 3.53, "RPBE": 3.94, "BEEF-vdW": 3.82, "r²SCAN+rVV10": 4.07}, {"member": "Ti at 1.3 and 4.0 Å in Al₃Ti(110)", "note": "At 1.3 Å the guest lies 1.9 Å off the site, beside or over the vacancy, rather than in it. At 4.0 Å the guest lies 1.2 Å off the site, beside or over the vacancy, rather than in it."}, {"member": "Ti at 1.3 and 4.2 Å in γ-TiAl(110)", "RPBE": 0.01}, {"member": "W at 0.0 and 4.4 Å in W(110)"}, {"member": "W at 0.0 and 4.6 Å in W(100)", "RPBE": 1.59, "BEEF-vdW": 1.23}, {"member": "W at 1.2 and 5.1 Å in tetragonal WSi₂(112)", "note": "The state at 3.1 Å isn't the lowest that was found.", "rev-vdW-DF2": 3.58, "RPBE": 4.11, "BEEF-vdW": 3.91, "r²SCAN+rVV10": 4.35}, {"member": "Zr at 1.1 and 4.6 Å in ZrSi₂(021)", "note": "At 1.1 Å the guest lies 2.0 Å off the site, beside or over the vacancy, rather than in it. The state at 4.6 Å isn't the lowest that was found. A structure with one of the film's atoms moved by over 1.5 Å lies 0.51 eV lower, in rev-vdW-DF2 on the structures' mesh, and such structures weren't sought for themselves.", "rev-vdW-DF2": 3.38, "RPBE": 3.79, "BEEF-vdW": 3.64, "r²SCAN+rVV10": 3.92}]}, {"quantity": "the energy at the outer site over that at the inner, in eV", "methods_and_checks": ["Plane-wave PAW DFT in VASP 6.6.1, with its usual datasets at 450 eV. rev-vdW-DF2 made the structures, from the proposals of the learned potential PET-MAD. RPBE, BEEF-vdW and r²SCAN+rVV10 are single points on those, with all lengths scaled to each one's own lattice. The face is an ideal one, in a small cell with no other defect, and energies are electronic unless they say otherwise. The outer site is that element's outermost, and the inner one the deepest that was calculated on the same sublattice, each with its depth under the face's outermost atoms. B, C, N, O, P, S, the halogens, Ga, As, In and Sb are counted from their hydrides less H2, H from H2, Mn from its free atom, and the rest from their solids. Our check against measurements, mostly quoted ones, had only lone atoms in pure metals, with no halogen and only two on a lattice site. It added the interstitials' zero-point energies. For the deepest H's energy against the enthalpy of solution in the bulk, in 14 cases (H), rev-vdW-DF2 was off by a mean 0.11 eV (24% of their mean size), and by 21% in the changes between them, which met our mark. The first figure is 42% in RPBE, 52% in BEEF-vdW and 23% in r²SCAN+rVV10. For the face's state against the deepest, beside the enthalpy of segregation, in 15 cases (C, S, Si and H), rev-vdW-DF2 was off by a mean 0.29 eV (23% of their mean size), and by 56% in the changes between them, which missed our mark. The first figure is 25% in RPBE, 25% in BEEF-vdW and 30% in r²SCAN+rVV10. Those on a lattice site were off by 0.70 eV (50%) and 0.75 eV (79%), against measurements that we had marked beforehand as weak."], "members": [{"member": "Al at 0.0 and 4.1 Å in CoAl(110)", "rev-vdW-DF2": -2.42, "RPBE": -2.39, "BEEF-vdW": -2.44, "r²SCAN+rVV10": -2.75}, {"member": "Al at 0.0 and 4.2 Å in NiAl(110)", "rev-vdW-DF2": -2.07, "RPBE": -2.09, "BEEF-vdW": -2.11, "r²SCAN+rVV10": -2.22}, {"member": "Al at 0.0 and 4.2 Å in RuAl(110)", "rev-vdW-DF2": -1.38, "RPBE": -1.37, "BEEF-vdW": -1.35, "r²SCAN+rVV10": -1.39}, {"member": "Al at 0.0 and 4.3 Å in RhAl(110)", "rev-vdW-DF2": -2.84, "RPBE": -2.8, "BEEF-vdW": -2.83, "r²SCAN+rVV10": -3.06}, {"member": "Al at 0.0 and 4.4 Å in IrAl(110)", "rev-vdW-DF2": -3.51, "RPBE": -3.45, "BEEF-vdW": -3.5, "r²SCAN+rVV10": -3.8}, {"member": "Al at 0.0 and 4.7 Å in Al(111)", "rev-vdW-DF2": -0.97, "RPBE": -1.06, "BEEF-vdW": -1.14}, {"member": "Al at 0.0 and 4.7 Å in θ-CuAl₂(001)", "rev-vdW-DF2": -1.21, "RPBE": -1.28, "BEEF-vdW": -1.31, "r²SCAN+rVV10": -1.41}, {"member": "Al at 0.0 and 4.9 Å in Al₃Sc(111)", "rev-vdW-DF2": -1.36, "RPBE": -1.4, "BEEF-vdW": -1.48, "r²SCAN+rVV10": -1.5}, {"member": "Al at 0.0 and 5.3 Å in Al₃Ta(110)", "rev-vdW-DF2": -1.74, "RPBE": -1.85, "BEEF-vdW": -1.88, "r²SCAN+rVV10": -1.88}, {"member": "Al at 0.0 and 5.4 Å in Al₃Ti(110)", "rev-vdW-DF2": -0.98, "RPBE": -1.11, "BEEF-vdW": -1.14, "r²SCAN+rVV10": -1.13}, {"member": "Al at 0.0 and 5.5 Å in γ-TiAl(110)", "rev-vdW-DF2": -1.12, "RPBE": -1.26, "BEEF-vdW": -1.27, "r²SCAN+rVV10": -1.21}, {"member": "Al at 0.0 and 5.7 Å in NiAl(100)", "note": "The clean slab may be a magnet, as its test with spin gave no usable energy. The state at 0.0 Å may be a magnet, as its test with spin gave no usable energy. The state at 0.0 Å isn't the lowest that was found. A structure with the guest over 2.4 Å from the site lies 0.18 eV lower, in rev-vdW-DF2 on the structures' mesh, and such structures weren't sought for themselves.", "rev-vdW-DF2": -2.35, "RPBE": -2.4, "BEEF-vdW": -2.44, "r²SCAN+rVV10": -2.43}, {"member": "Al at 0.0 and 5.8 Å in RuAl(100)", "rev-vdW-DF2": -1.0, "RPBE": -1.05, "BEEF-vdW": -1.06}, {"member": "Co at 0.0 and 3.8 Å in CoSi₂(110)", "note": "At 0.0 Å the guest lies 0.9 Å off the site, beside or over the vacancy, rather than in it.", "rev-vdW-DF2": -3.52, "RPBE": -3.28, "BEEF-vdW": -3.4, "r²SCAN+rVV10": -3.73}, {"member": "Co at 0.0 and 4.0 Å in Co(0001)", "rev-vdW-DF2": -2.25, "RPBE": -2.07, "BEEF-vdW": -2.07, "r²SCAN+rVV10": -2.41}, {"member": "Co at 0.1 and 4.3 Å in CoSi(100)", "note": "At 0.1 Å the guest lies 1.1 Å off the site, beside or over the vacancy, rather than in it. The clean slab may be a magnet, as its test with spin gave no usable energy. The state at 0.1 Å isn't the lowest that was found. A structure with the guest over 2.4 Å from the site lies 0.41 eV lower, in rev-vdW-DF2 on the structures' mesh, and such structures weren't sought for themselves. The state at 3.0 Å may be a magnet, as its test with spin gave no usable energy. The state at 3.0 Å isn't the lowest that was found. A structure with one of the film's atoms moved by over 1.5 Å lies 2.82 eV lower, in rev-vdW-DF2 on the structures' mesh, and such structures weren't sought for themselves. The state at 4.3 Å isn't the lowest that was found. A structure with one of the film's atoms moved by over 1.5 Å lies 2.07 eV lower, in rev-vdW-DF2 on the structures' mesh, and such structures weren't sought for themselves.", "rev-vdW-DF2": -5.13, "RPBE": -5.04, "BEEF-vdW": -5.2, "r²SCAN+rVV10": -5.68}, {"member": "Co at 0.2 and 4.1 Å in CoAl(110)", "note": "At 0.2 Å the guest lies 1.7 Å off the site, beside or over the vacancy, rather than in it. The state at 2.1 Å isn't the lowest that was found. A structure with one of the film's atoms moved by over 1.5 Å lies 2.64 eV lower, in rev-vdW-DF2 on the structures' mesh, and such structures weren't sought for themselves.", "rev-vdW-DF2": -4.7, "RPBE": -4.49, "BEEF-vdW": -4.59, "r²SCAN+rVV10": -5.15}, {"member": "Co at 0.7 and 3.8 Å in CoSi₂(111)", "note": "At 0.7 Å the guest lies 2.3 Å off the site, beside or over the vacancy, rather than in it. The state at 3.8 Å isn't the lowest that was found. A structure with one of the film's atoms moved by over 1.5 Å lies 0.30 eV lower, in rev-vdW-DF2 on the structures' mesh, and such structures weren't sought for themselves.", "rev-vdW-DF2": -2.66, "RPBE": -2.55, "BEEF-vdW": -2.75, "r²SCAN+rVV10": -2.87}, {"member": "Cu at 0.0 and 3.7 Å in Cu(110)", "rev-vdW-DF2": -1.92, "RPBE": -1.7, "BEEF-vdW": -1.68, "r²SCAN+rVV10": -2.22}, {"member": "Cu at 0.0 and 4.1 Å in Cu(111)", "rev-vdW-DF2": -1.69, "RPBE": -1.5, "BEEF-vdW": -1.45, "r²SCAN+rVV10": -1.98}, {"member": "Cu at 0.0 and 5.4 Å in Cu(100)", "note": "The state at 1.8 Å isn't the lowest that was found. A structure with one of the film's atoms moved by over 1.5 Å lies 0.27 eV lower, in rev-vdW-DF2 on the structures' mesh, and such structures weren't sought for themselves.", "rev-vdW-DF2": -1.61, "RPBE": -1.38, "r²SCAN+rVV10": -1.88}, {"member": "Ir at 0.0 and 3.8 Å in Ir(100)", "note": "The state at 1.8 Å isn't the lowest that was found. A structure with the guest over 2.4 Å from the site lies 2.20 eV lower, in rev-vdW-DF2 on the structures' mesh, and such structures weren't sought for themselves.", "rev-vdW-DF2": -3.03, "RPBE": -2.8, "BEEF-vdW": -2.74, "r²SCAN+rVV10": -3.02}, {"member": "Ir at 0.0 and 4.4 Å in Ir(111)", "note": "At 0.0 Å the guest lies 0.9 Å off the site, beside or over the vacancy, rather than in it.", "rev-vdW-DF2": -2.46, "RPBE": -2.28, "BEEF-vdW": -2.22, "r²SCAN+rVV10": -2.4}, {"member": "Ir at 0.0 and 4.6 Å in Ir(211)", "note": "The state at 0.7 Å isn't the lowest that was found. A structure with the guest over 2.4 Å from the site lies 0.18 eV lower, in rev-vdW-DF2 on the structures' mesh, and such structures weren't sought for themselves.", "rev-vdW-DF2": -3.82, "RPBE": -3.57, "BEEF-vdW": -3.51, "r²SCAN+rVV10": -3.87}, {"member": "Ir at 0.3 and 4.4 Å in IrAl(110)", "note": "At 0.3 Å the guest lies 2.1 Å off the site, beside or over the vacancy, rather than in it.", "rev-vdW-DF2": -3.95, "RPBE": -3.85, "BEEF-vdW": -3.86, "r²SCAN+rVV10": -4.34}, {"member": "Ir at 0.6 and 3.5 Å in IrSi(011)", "note": "At 0.6 Å the guest lies 1.7 Å off the site, beside or over the vacancy, rather than in it. The state at 0.6 Å isn't the lowest that was found. A structure with the guest over 2.4 Å from the site lies 0.27 eV lower, in rev-vdW-DF2 on the structures' mesh, and such structures weren't sought for themselves. The state at 0.8 Å isn't the lowest that was found. A structure with the guest over 2.4 Å from the site lies 0.20 eV lower, in rev-vdW-DF2 on the structures' mesh, and such structures weren't sought for themselves. The state at 3.5 Å has a whole plane of the film shifted sideways by 0.4 Å, so its energy may depend on the slab's size. The state at 3.5 Å isn't the lowest that was found. A structure with one of the film's atoms moved by over 1.5 Å lies 0.63 eV lower, in rev-vdW-DF2 on the structures' mesh, and such structures weren't sought for themselves.", "rev-vdW-DF2": -2.39, "RPBE": -2.22, "BEEF-vdW": -2.31, "r²SCAN+rVV10": -2.38}, {"member": "Mo at 0.0 and 4.0 Å in Mo(321)", "rev-vdW-DF2": -3.32, "RPBE": -3.28, "BEEF-vdW": -3.23, "r²SCAN+rVV10": -3.51}, {"member": "Mo at 0.0 and 4.4 Å in Mo(110)", "rev-vdW-DF2": -2.68, "RPBE": -2.6, "BEEF-vdW": -2.58, "r²SCAN+rVV10": -2.78}, {"member": "Mo at 0.0 and 4.6 Å in Mo(100)", "rev-vdW-DF2": -3.27, "RPBE": -3.15, "BEEF-vdW": -3.15, "r²SCAN+rVV10": -3.26}, {"member": "Mo at 0.0 and 5.2 Å in Mo(111)", "rev-vdW-DF2": -3.39, "RPBE": -3.28, "BEEF-vdW": -3.29, "r²SCAN+rVV10": -3.48}, {"member": "Mo at 0.6 and 4.1 Å in Mo₃Si(110)", "note": "At 0.6 Å the guest lies 2.4 Å off the site, beside or over the vacancy, rather than in it. The state at 2.4 Å isn't the lowest that was found. A structure with one of the film's atoms moved by over 1.5 Å lies 1.20 eV lower, in rev-vdW-DF2 on the structures' mesh, and such structures weren't sought for themselves.", "rev-vdW-DF2": -2.5, "RPBE": -2.41, "BEEF-vdW": -2.38, "r²SCAN+rVV10": -2.55}, {"member": "Mo at 1.2 and 4.6 Å in hexagonal MoSi₂(10-11)", "note": "At 1.2 Å the guest lies 2.0 Å off the site, beside or over the vacancy, rather than in it. The state at 1.2 Å isn't the lowest that was found. A structure with the guest over 2.4 Å from the site lies 0.14 eV lower, in rev-vdW-DF2 on the structures' mesh, and such structures weren't sought for themselves.", "rev-vdW-DF2": -4.21, "RPBE": -4.17, "BEEF-vdW": -4.3, "r²SCAN+rVV10": -4.65}, {"member": "N at 0.0 and 4.3 Å in TiN(100)", "note": "At 0.0 Å the guest lies 1.7 Å off the site, beside or over the vacancy, rather than in it. The state at 4.3 Å may be a magnet, as its test with spin gave no usable energy.", "rev-vdW-DF2": -9.75, "RPBE": -9.46, "BEEF-vdW": -9.59, "r²SCAN+rVV10": -10.36}, {"member": "N at 0.0 and 4.8 Å in ε-TaN(10-11)", "note": "At 0.0 Å the guest lies 1.3 Å off the site, beside or over the vacancy, rather than in it. The state at 0.0 Å isn't the lowest that was found. A structure with the guest over 2.4 Å from the site lies 0.61 eV lower, in rev-vdW-DF2 on the structures' mesh, and such structures weren't sought for themselves.", "rev-vdW-DF2": -9.15, "RPBE": -8.78, "BEEF-vdW": -8.98, "r²SCAN+rVV10": -9.62}, {"member": "Nb at 0.0 and 4.6 Å in Nb(110)", "RPBE": -1.21}, {"member": "Nb at 0.7 and 4.1 Å in NbSi₂(10-12)", "note": "At 0.7 Å the guest lies 2.4 Å off the site, beside or over the vacancy, rather than in it. The state at 4.1 Å isn't the lowest that was found. A structure with one of the film's atoms moved by over 1.5 Å lies 0.21 eV lower, in rev-vdW-DF2 on the structures' mesh, and such structures weren't sought for themselves.", "rev-vdW-DF2": -3.52, "RPBE": -3.6, "BEEF-vdW": -3.76, "r²SCAN+rVV10": -3.97}, {"member": "Ni at 0.0 and 4.0 Å in Ni(111)", "rev-vdW-DF2": -1.79, "RPBE": -1.62, "BEEF-vdW": -1.57, "r²SCAN+rVV10": -1.9}, {"member": "Ni at 0.0 and 4.4 Å in δ-Ni₂Si(100)", "note": "The clean slab may be a magnet, as its test with spin gave no usable energy. The state at 3.8 Å has one of the film's atoms 1.4 Å off its site, so its energy includes that rearrangement. The state at 3.8 Å isn't the lowest that was found. A structure with one of the film's atoms moved by over 1.5 Å lies 0.44 eV lower, in rev-vdW-DF2 on the structures' mesh, and such structures weren't sought for themselves. The state at 4.4 Å may be a magnet, as its test with spin gave no usable energy.", "rev-vdW-DF2": -4.13, "RPBE": -3.96, "BEEF-vdW": -4.1, "r²SCAN+rVV10": -4.63}, {"member": "Ni at 0.0 and 5.2 Å in Ni(100)", "rev-vdW-DF2": -1.9, "RPBE": -1.71, "BEEF-vdW": -1.67, "r²SCAN+rVV10": -2.19}, {"member": "Ni at 0.1 and 5.0 Å in NiSi(010)", "note": "At 0.1 Å the guest lies 1.4 Å off the site, beside or over the vacancy, rather than in it. The state at 3.3 Å isn't the lowest that was found. A structure with one of the film's atoms moved by over 1.5 Å lies 1.38 eV lower, in rev-vdW-DF2 on the structures' mesh, and such structures weren't sought for themselves.", "rev-vdW-DF2": -4.35, "RPBE": -4.11, "BEEF-vdW": -4.17, "r²SCAN+rVV10": -4.74}, {"member": "Ni at 0.2 and 4.2 Å in NiAl(110)", "note": "At 0.2 Å the guest lies 1.6 Å off the site, beside or over the vacancy, rather than in it. The state at 2.1 Å isn't the lowest that was found. A structure with one of the film's atoms moved by over 1.5 Å lies 1.73 eV lower, in rev-vdW-DF2 on the structures' mesh, and such structures weren't sought for themselves.", "rev-vdW-DF2": -4.05, "RPBE": -3.86, "BEEF-vdW": -3.94, "r²SCAN+rVV10": -4.41}, {"member": "Ni at 0.3 and 4.0 Å in NiSi(111)", "note": "At 0.3 Å the guest lies 2.0 Å off the site, beside or over the vacancy, rather than in it. The state at 0.5 Å has one of the film's atoms 1.4 Å off its site, so its energy includes that rearrangement. The state at 0.5 Å isn't the lowest that was found. A structure with the guest over 2.4 Å from the site lies 0.04 eV lower, in rev-vdW-DF2 on the structures' mesh, and such structures weren't sought for themselves. The state at 1.7 Å has one of the film's atoms 1.3 Å off its site, so its energy includes that rearrangement. The state at 1.7 Å isn't the lowest that was found. A structure with the guest over 2.4 Å from the site lies 2.15 eV lower, in rev-vdW-DF2 on the structures' mesh, and such structures weren't sought for themselves. The state at 4.0 Å isn't the lowest that was found. A structure with one of the film's atoms moved by over 1.5 Å lies 2.12 eV lower, in rev-vdW-DF2 on the structures' mesh, and such structures weren't sought for themselves.", "rev-vdW-DF2": -3.77, "RPBE": -3.66, "BEEF-vdW": -3.73, "r²SCAN+rVV10": -4.11}, {"member": "Ni at 0.7 and 3.8 Å in NiSi₂(111)", "note": "At 0.7 Å the guest lies 2.4 Å off the site, beside or over the vacancy, rather than in it. The state at 3.8 Å isn't the lowest that was found. A structure with one of the film's atoms moved by over 1.5 Å lies 0.94 eV lower, in rev-vdW-DF2 on the structures' mesh, and such structures weren't sought for themselves.", "rev-vdW-DF2": -3.98, "RPBE": -3.84, "BEEF-vdW": -4.0, "r²SCAN+rVV10": -4.89}, {"member": "Pd at 0.0 and 3.9 Å in Pd(100)"}, {"member": "Pd at 0.0 and 4.5 Å in Pd(111)"}, {"member": "Pt at 0.0 and 4.6 Å in Pt(111)", "RPBE": -1.0, "BEEF-vdW": -0.95}, {"member": "Pt at 1.0 and 4.0 Å in PtSi(011)", "note": "At 1.0 Å the guest lies 1.8 Å off the site, beside or over the vacancy, rather than in it. The state at 4.0 Å isn't the lowest that was found. A structure with one of the film's atoms moved by over 1.5 Å lies 0.88 eV lower, in rev-vdW-DF2 on the structures' mesh, and such structures weren't sought for themselves.", "rev-vdW-DF2": -2.95, "RPBE": -2.74, "BEEF-vdW": -2.8, "r²SCAN+rVV10": -3.26}, {"member": "Rh at 0.0 and 3.7 Å in Rh(100)", "rev-vdW-DF2": -1.93, "RPBE": -1.68, "BEEF-vdW": -1.61, "r²SCAN+rVV10": -1.98}, {"member": "Rh at 0.0 and 4.3 Å in Rh(111)", "rev-vdW-DF2": -1.71, "RPBE": -1.51, "BEEF-vdW": -1.44, "r²SCAN+rVV10": -1.74}, {"member": "Rh at 0.0 and 4.5 Å in Rh(211)", "rev-vdW-DF2": -2.56, "RPBE": -2.27, "BEEF-vdW": -2.17, "r²SCAN+rVV10": -2.63}, {"member": "Rh at 0.0 and 5.2 Å in Rh(110)", "rev-vdW-DF2": -2.19, "RPBE": -1.89, "BEEF-vdW": -1.81, "r²SCAN+rVV10": -2.19}, {"member": "Rh at 0.2 and 4.3 Å in RhAl(110)", "note": "At 0.2 Å the guest lies 1.6 Å off the site, beside or over the vacancy, rather than in it. The state at 2.3 Å isn't the lowest that was found. A structure with one of the film's atoms moved by over 1.5 Å lies 2.09 eV lower, in rev-vdW-DF2 on the structures' mesh, and such structures weren't sought for themselves.", "rev-vdW-DF2": -3.89, "RPBE": -3.74, "BEEF-vdW": -3.76, "r²SCAN+rVV10": -4.24}, {"member": "Rh at 0.5 and 3.3 Å in MnP-type RhSi(011)", "note": "At 0.5 Å the guest lies 1.6 Å off the site, beside or over the vacancy, rather than in it. The state at 0.5 Å isn't the lowest that was found. A structure with the guest over 2.4 Å from the site lies 0.21 eV lower, in rev-vdW-DF2 on the structures' mesh, and such structures weren't sought for themselves. The state at 3.3 Å has a whole plane of the film shifted sideways by 0.4 Å, so its energy may depend on the slab's size. The state at 3.3 Å isn't the lowest that was found. A structure with one of the film's atoms moved by over 1.5 Å lies 0.32 eV lower, in rev-vdW-DF2 on the structures' mesh, and such structures weren't sought for themselves.", "rev-vdW-DF2": -2.12, "RPBE": -1.97, "BEEF-vdW": -2.05, "r²SCAN+rVV10": -2.17}, {"member": "Ru at 0.0 and 3.9 Å in Ru(10-15)", "rev-vdW-DF2": -3.52, "RPBE": -3.28, "BEEF-vdW": -3.21, "r²SCAN+rVV10": -3.64}, {"member": "Ru at 0.0 and 4.2 Å in Ru(0001)", "rev-vdW-DF2": -2.8, "RPBE": -2.61, "BEEF-vdW": -2.54, "r²SCAN+rVV10": -2.9}, {"member": "Ru at 0.0 and 4.2 Å in RuAl(110)", "rev-vdW-DF2": -2.65, "RPBE": -2.51, "BEEF-vdW": -2.48, "r²SCAN+rVV10": -2.65}, {"member": "Ru at 0.0 and 4.4 Å in Ru(10-11)", "rev-vdW-DF2": -3.01, "RPBE": -2.78, "BEEF-vdW": -2.71, "r²SCAN+rVV10": -3.09}, {"member": "Ru at 0.0 and 4.6 Å in Ru(10-10)", "rev-vdW-DF2": -3.0, "RPBE": -2.77, "BEEF-vdW": -2.73, "r²SCAN+rVV10": -3.08}, {"member": "Ru at 0.2 and 4.2 Å in CsCl-type RuSi(110)", "note": "At 0.2 Å the guest lies 2.1 Å off the site, beside or over the vacancy, rather than in it. The state at 0.2 Å isn't the lowest that was found. A structure with the guest over 2.4 Å from the site lies 0.37 eV lower, in rev-vdW-DF2 on the structures' mesh, and such structures weren't sought for themselves. The state at 2.2 Å isn't the lowest that was found. A structure with one of the film's atoms moved by over 1.5 Å lies 2.37 eV lower, in rev-vdW-DF2 on the structures' mesh, and such structures weren't sought for themselves.", "rev-vdW-DF2": -4.25, "RPBE": -4.13, "BEEF-vdW": -4.13, "r²SCAN+rVV10": -4.79}, {"member": "Ru at 1.3 and 4.3 Å in RuAl(100)", "note": "The state at 1.3 Å isn't the lowest that was found. A structure with the guest over 2.4 Å from the site lies 2.05 eV lower, in rev-vdW-DF2 on the structures' mesh, and such structures weren't sought for themselves.", "rev-vdW-DF2": 1.13, "BEEF-vdW": 1.23, "r²SCAN+rVV10": 1.44}, {"member": "Sc at 0.0 and 4.8 Å in ScSi(010)", "note": "At 0.0 Å the guest lies 1.7 Å off the site, beside or over the vacancy, rather than in it. The state at 0.0 Å isn't the lowest that was found. A structure with the guest over 2.4 Å from the site lies 0.98 eV lower, in rev-vdW-DF2 on the structures' mesh, and such structures weren't sought for themselves.", "rev-vdW-DF2": -1.28, "RPBE": -1.35, "BEEF-vdW": -1.37, "r²SCAN+rVV10": -1.52}, {"member": "Sc at 0.2 and 4.9 Å in Al₃Sc(111)", "note": "At 0.2 Å the guest lies 1.5 Å off the site, beside or over the vacancy, rather than in it.", "rev-vdW-DF2": -2.23, "RPBE": -2.11, "BEEF-vdW": -2.33, "r²SCAN+rVV10": -2.51}, {"member": "Si at 0.0 and 3.2 Å in Mo₃Si(110)", "rev-vdW-DF2": -2.34, "RPBE": -2.33, "BEEF-vdW": -2.36, "r²SCAN+rVV10": -2.41}, {"member": "Si at 0.0 and 4.1 Å in NbSi₂(10-12)", "rev-vdW-DF2": -1.96, "RPBE": -2.01, "BEEF-vdW": -2.06, "r²SCAN+rVV10": -2.06}, {"member": "Si at 0.0 and 4.2 Å in CsCl-type RuSi(110)", "note": "At 0.0 Å the guest lies 0.9 Å off the site, beside or over the vacancy, rather than in it.", "rev-vdW-DF2": -2.8, "RPBE": -2.81, "BEEF-vdW": -2.83, "r²SCAN+rVV10": -3.13}, {"member": "Si at 0.0 and 4.2 Å in MnP-type RhSi(011)", "rev-vdW-DF2": -1.54, "RPBE": -1.54, "BEEF-vdW": -1.64, "r²SCAN+rVV10": -1.68}, {"member": "Si at 0.0 and 4.2 Å in TaSi₂(10-12)", "rev-vdW-DF2": -2.2, "RPBE": -2.24, "BEEF-vdW": -2.31, "r²SCAN+rVV10": -2.32}, {"member": "Si at 0.0 and 4.4 Å in C54-TiSi₂(111)", "rev-vdW-DF2": -1.7, "RPBE": -1.75, "BEEF-vdW": -1.85, "r²SCAN+rVV10": -1.78}, {"member": "Si at 0.0 and 4.4 Å in CoSi(100)", "note": "The clean slab may be a magnet, as its test with spin gave no usable energy.", "rev-vdW-DF2": -2.76, "RPBE": -2.73, "BEEF-vdW": -2.79, "r²SCAN+rVV10": -2.99}, {"member": "Si at 0.0 and 4.4 Å in tetragonal MoSi₂(112)", "rev-vdW-DF2": -2.47, "RPBE": -2.54, "BEEF-vdW": -2.6, "r²SCAN+rVV10": -2.63}, {"member": "Si at 0.0 and 4.4 Å in tetragonal WSi₂(112)", "note": "The state at 2.5 Å isn't the lowest that was found. A structure with one of the film's atoms moved by over 1.5 Å lies 0.04 eV lower, in rev-vdW-DF2 on the structures' mesh, and such structures weren't sought for themselves.", "rev-vdW-DF2": -2.75, "RPBE": -2.83, "BEEF-vdW": -2.91, "r²SCAN+rVV10": -2.94}, {"member": "Si at 0.0 and 4.5 Å in IrSi(011)", "note": "The state at 1.5 Å isn't the lowest that was found. A structure with the guest over 2.4 Å from the site lies 0.28 eV lower, in rev-vdW-DF2 on the structures' mesh, and such structures weren't sought for themselves. The state at 4.5 Å has a whole plane of the film shifted sideways by 0.3 Å, so its energy may depend on the slab's size.", "rev-vdW-DF2": -1.57, "RPBE": -1.55, "BEEF-vdW": -1.73, "r²SCAN+rVV10": -1.69}, {"member": "Si at 0.0 and 4.5 Å in hexagonal MoSi₂(10-11)", "rev-vdW-DF2": -2.76, "RPBE": -2.83, "BEEF-vdW": -2.92, "r²SCAN+rVV10": -2.97}, {"member": "Si at 0.0 and 4.5 Å in tetragonal MoSi₂(110)", "note": "At 0.0 Å the guest lies 1.3 Å off the site, beside or over the vacancy, rather than in it.", "rev-vdW-DF2": -2.24, "RPBE": -2.31, "BEEF-vdW": -2.36, "r²SCAN+rVV10": -2.33}, {"member": "Si at 0.0 and 4.6 Å in C54-TiSi₂(131)", "rev-vdW-DF2": -1.51, "RPBE": -1.55, "BEEF-vdW": -1.63, "r²SCAN+rVV10": -1.59}, {"member": "Si at 0.0 and 4.6 Å in NiSi₂(111)", "note": "The state at 1.4 Å isn't the lowest that was found. A structure with the guest over 2.4 Å from the site lies 0.62 eV lower, in rev-vdW-DF2 on the structures' mesh, and such structures weren't sought for themselves.", "rev-vdW-DF2": -2.13, "RPBE": -2.08, "BEEF-vdW": -2.15, "r²SCAN+rVV10": -2.52}, {"member": "Si at 0.0 and 4.9 Å in NiSi(111)", "rev-vdW-DF2": -2.07, "RPBE": -2.05, "BEEF-vdW": -2.09, "r²SCAN+rVV10": -2.24}, {"member": "Si at 0.0 and 5.0 Å in NiSi(010)", "note": "The state at 1.6 Å isn't the lowest that was found. A structure with one of the film's atoms moved by over 1.5 Å lies 0.78 eV lower, in rev-vdW-DF2 on the structures' mesh, and such structures weren't sought for themselves.", "rev-vdW-DF2": -2.13, "RPBE": -2.14, "BEEF-vdW": -2.2, "r²SCAN+rVV10": -2.3}, {"member": "Si at 0.0 and 5.0 Å in TiSi(210)", "rev-vdW-DF2": -2.27, "RPBE": -2.33, "BEEF-vdW": -2.41, "r²SCAN+rVV10": -2.44}, {"member": "Si at 0.0 and 5.1 Å in PtSi(011)", "note": "The state at 1.9 Å may be a magnet, as its test with spin gave no usable energy. The state at 1.9 Å isn't the lowest that was found. A structure with the guest over 2.4 Å from the site lies 0.69 eV lower, in rev-vdW-DF2 on the structures' mesh, and such structures weren't sought for themselves.", "rev-vdW-DF2": -2.13, "RPBE": -2.09, "BEEF-vdW": -2.12, "r²SCAN+rVV10": -2.33}, {"member": "Si at 0.0 and 5.1 Å in Ti₅Si₃(0001)", "rev-vdW-DF2": -1.57, "RPBE": -1.59, "BEEF-vdW": -1.67, "r²SCAN+rVV10": -1.65}, {"member": "Si at 0.0 and 5.6 Å in ZrSi₂(021)", "rev-vdW-DF2": -2.03, "RPBE": -2.09, "BEEF-vdW": -2.19, "r²SCAN+rVV10": -2.18}, {"member": "Si at 0.0 and 6.1 Å in CoSi₂(111)", "note": "The state at 1.5 Å isn't the lowest that was found. A structure with the guest over 2.4 Å from the site lies 0.69 eV lower, in rev-vdW-DF2 on the structures' mesh, and such structures weren't sought for themselves.", "rev-vdW-DF2": -2.19, "RPBE": -2.2, "BEEF-vdW": -2.26, "r²SCAN+rVV10": -2.33}, {"member": "Si at 0.4 and 5.4 Å in ScSi(010)", "note": "At 0.4 Å the guest lies 1.8 Å off the site, beside or over the vacancy, rather than in it. The state at 0.4 Å may be a magnet, as its test with spin gave no usable energy. The state at 5.4 Å may be a magnet, as its test with spin gave no usable energy.", "RPBE": -0.95}, {"member": "Si at 0.6 and 3.5 Å in δ-Ni₂Si(100)", "note": "At 0.6 Å the guest lies 1.1 Å off the site, beside or over the vacancy, rather than in it. The clean slab may be a magnet, as its test with spin gave no usable energy.", "rev-vdW-DF2": -1.86, "RPBE": -1.84, "BEEF-vdW": -1.88, "r²SCAN+rVV10": -2.11}, {"member": "Ta at 0.0 and 4.6 Å in Ta(110)", "rev-vdW-DF2": -1.55, "RPBE": -1.57, "BEEF-vdW": -1.58, "r²SCAN+rVV10": -1.6}, {"member": "Ta at 0.8 and 4.2 Å in TaSi₂(10-12)", "note": "At 0.8 Å the guest lies 2.0 Å off the site, beside or over the vacancy, rather than in it. The state at 0.8 Å isn't the lowest that was found. A structure with the guest over 2.4 Å from the site lies 0.41 eV lower, in rev-vdW-DF2 on the structures' mesh, and such structures weren't sought for themselves. The state at 4.2 Å isn't the lowest that was found. A structure with one of the film's atoms moved by over 1.5 Å lies 0.33 eV lower, in rev-vdW-DF2 on the structures' mesh, and such structures weren't sought for themselves.", "rev-vdW-DF2": -3.35, "RPBE": -3.38, "BEEF-vdW": -3.56, "r²SCAN+rVV10": -3.78}, {"member": "Ta at 1.3 and 4.0 Å in Al₃Ta(110)", "note": "At 1.3 Å the guest lies 2.0 Å off the site, beside or over the vacancy, rather than in it. At 4.0 Å the guest lies 1.0 Å off the site, beside or over the vacancy, rather than in it.", "BEEF-vdW": -1.21}, {"member": "Ti at 0.0 and 4.5 Å in Ti(0001)", "note": "The clean slab is 0.02 eV lower with spin in rev-vdW-DF2, with a moment of 5.1 μB. Every method's energy includes that gain, and the structure wasn't relaxed with it. The state at 2.2 Å is 0.02 eV lower with spin in rev-vdW-DF2, with a moment of 6.5 μB. Every method's energy includes that gain, and the structure wasn't relaxed with it. The state at 4.5 Å is 0.02 eV lower with spin in rev-vdW-DF2, with a moment of 5.6 μB. Every method's energy includes that gain, and the structure wasn't relaxed with it.", "rev-vdW-DF2": -1.51, "RPBE": -1.58, "BEEF-vdW": -1.6, "r²SCAN+rVV10": -1.75}, {"member": "Ti at 0.0 and 4.6 Å in C54-TiSi₂(131)", "note": "The state at 0.0 Å isn't the lowest that was found. A structure with the guest over 2.4 Å from the site lies 0.69 eV lower, in rev-vdW-DF2 on the structures' mesh, and such structures weren't sought for themselves. The state at 2.8 Å has one of the film's atoms 1.2 Å off its site, so its energy includes that rearrangement.", "rev-vdW-DF2": -3.35, "RPBE": -3.24, "BEEF-vdW": -3.39, "r²SCAN+rVV10": -3.57}, {"member": "Ti at 0.2 and 4.2 Å in TiN(100)", "note": "At 0.2 Å the guest lies 1.0 Å off the site, beside or over the vacancy, rather than in it. The state at 2.2 Å may be a magnet, as its test with spin gave no usable energy.", "rev-vdW-DF2": -3.88, "RPBE": -3.62, "BEEF-vdW": -3.72, "r²SCAN+rVV10": -4.07}, {"member": "Ti at 0.2 and 5.1 Å in Ti₅Si₃(0001)", "note": "The state at 0.2 Å wasn't fully relaxed, and has a force of 0.05 eV/Å. The state at 1.1 Å wasn't fully relaxed, and has a force of 0.08 eV/Å. The state at 1.1 Å isn't the lowest that was found. A structure with one of the film's atoms moved by over 1.5 Å lies 1.64 eV lower, in rev-vdW-DF2 on the structures' mesh, and such structures weren't sought for themselves.", "rev-vdW-DF2": -2.43, "RPBE": -2.42, "BEEF-vdW": -2.43, "r²SCAN+rVV10": -2.61}, {"member": "Ti at 0.4 and 5.1 Å in TiSi(210)", "note": "At 0.4 Å the guest lies 2.1 Å off the site, beside or over the vacancy, rather than in it.", "rev-vdW-DF2": -2.99, "RPBE": -2.85, "BEEF-vdW": -3.03, "r²SCAN+rVV10": -3.23}, {"member": "Ti at 1.0 and 4.5 Å in C49-TiSi₂(021)", "note": "At 1.0 Å the guest lies 2.1 Å off the site, beside or over the vacancy, rather than in it. The state at 1.0 Å isn't the lowest that was found. A structure with the guest over 2.4 Å from the site lies 0.29 eV lower, in rev-vdW-DF2 on the structures' mesh, and such structures weren't sought for themselves. The state at 4.5 Å isn't the lowest that was found.", "rev-vdW-DF2": -3.22, "RPBE": -3.2, "BEEF-vdW": -3.41, "r²SCAN+rVV10": -3.55}, {"member": "Ti at 1.0 and 4.7 Å in C54-TiSi₂(111)", "note": "At 1.0 Å the guest lies 2.1 Å off the site, beside or over the vacancy, rather than in it.", "rev-vdW-DF2": -2.94, "RPBE": -2.99, "BEEF-vdW": -3.12, "r²SCAN+rVV10": -3.29}, {"member": "Ti at 1.3 and 4.0 Å in Al₃Ti(110)", "note": "At 1.3 Å the guest lies 1.9 Å off the site, beside or over the vacancy, rather than in it. At 4.0 Å the guest lies 1.2 Å off the site, beside or over the vacancy, rather than in it.", "rev-vdW-DF2": -0.68, "RPBE": -0.7, "r²SCAN+rVV10": -0.77}, {"member": "Ti at 1.3 and 4.2 Å in γ-TiAl(110)", "rev-vdW-DF2": -1.02, "RPBE": -0.96, "BEEF-vdW": -1.0, "r²SCAN+rVV10": -0.96}, {"member": "W at 0.0 and 4.4 Å in W(110)", "rev-vdW-DF2": -3.56, "RPBE": -3.5, "BEEF-vdW": -3.54, "r²SCAN+rVV10": -3.7}, {"member": "W at 0.0 and 4.6 Å in W(100)", "rev-vdW-DF2": -4.51, "RPBE": -4.43, "BEEF-vdW": -4.49, "r²SCAN+rVV10": -4.63}, {"member": "Zr at 1.1 and 4.6 Å in ZrSi₂(021)", "note": "At 1.1 Å the guest lies 2.0 Å off the site, beside or over the vacancy, rather than in it. The state at 4.6 Å isn't the lowest that was found. A structure with one of the film's atoms moved by over 1.5 Å lies 0.51 eV lower, in rev-vdW-DF2 on the structures' mesh, and such structures weren't sought for themselves.", "rev-vdW-DF2": -1.96, "RPBE": -1.98, "BEEF-vdW": -2.1, "r²SCAN+rVV10": -2.16}]}]}